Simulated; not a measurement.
{"formula": "Ra2CoNbO6", "space_group": "I4/mmm", "property": "refractive index and optical absorption", "method": {"name": "r²SCAN+U by independent particles, moved to HSE06's gap, without excitons, local fields, phonons or spin–orbit coupling", "program": "dft", "known_error": "We have no test on magnets, and in our tests on 54 other crystals with direct gaps over 1.2 eV, it missed the refractive index measured below the gap by 3% on average."}, "notes": ["In a magnet one shift for all transitions is crude, and those within an ion's own shell, which colour many such crystals, are missing.", "Spin–orbit coupling, which is left out, narrows the band gap by an estimated 0.07 eV, and may move the onsets by as much.", "The onsets share the error of HSE06's gap. In our tests on 44 magnetic insulators of 3d metals, HSE06 missed the measured gap, mostly an edge of absorption, by 0.7 eV on average, and was usually too wide.", "The remaining notes are on the crystal's structure and ground state.", "One compound that might be among its lowest competing phases, Ra₈Co₇O₂₁ (structure by analogy, space group Fdd2, with 72 atoms in its primitive cell), went uncalculated, so the energy above the hull may be too low.", "Nearly all the compounds of Ra from which the hull is built are copies of like elements' compounds, so a missing competing phase is likelier than usual.", "In our tests on oxides, the gap in r²SCAN with a U missed measured ones by 0.5 eV on average, and was about as often too wide as too narrow.", "r²SCAN+U can choose the wrong magnetic order, or give one to a crystal that really has none.", "With a U, an order of the d orbitals can distort a crystal far more than it really does."], "caution": "Some of these results are doubtful; see the notes after them.", "values": {"refractive_index_at_long_wavelengths": 2.33, "electronic_permittivity": 5.42, "refractive_index_at_589_nm": 2.52, "refractive_index_at_589_nm_by_polarisation": {"across c": 2.39, "along c": 2.77}, "birefringence_at_long_wavelengths": 0.194, "birefringence_at_589_nm": 0.388, "abbe_number": null, "onset_of_direct_absorption_at_1_per_μm_eV": 2.54, "onset_above_band_gap_eV": 0.06, "onset_of_direct_absorption_at_10_per_μm_eV": 2.83, "direct_absorption_at_589_nm_per_μm": 0, "efficiency_of_an_ideal_solar_cell_0.5_μm_thick_by_direct_absorption_percent": 11.7}, "structure": {"cell": {"a": 5.943, "c": 7.928}, "sites": [["Ra", "4d", 0, 0.5, 0.25], ["Co", "2a", 0, 0, 0], ["Nb", "2b", 0, 0, 0.5], ["O", "4e", 0, 0, 0.2379], ["O", "8h", 0.264, 0.264, 0]], "relaxed_in": "r²SCAN+U (U = 2.3 eV on Co)", "starting_structure": "a guess, made by putting other elements into another crystal's structure, with its cell estimated from like compounds, by learned potentials and a fit to DFT's volumes"}, "ground_state": {"method": "r²SCAN+U", "program": "dft", "energy_above_hull_meV_per_atom": 42, "magnetic_order": "antiferromagnetic", "kind_of_order_is_decided_in_this_method": false}, "notes_on_the_results": {"notes": ["Every transition is moved up by 1.07 eV, which makes the least direct gap 2.50 eV, as in HSE06. The band gap in HSE06 is 2.48 eV, and without phonons nothing is absorbed between the two.", "The transition across r²SCAN+U's least direct gap is weak: its Kane energy 2|p|²/m is 0.19 eV, as a mean over polarisations (0.07 across c and 0.43 along c). No transition at that point up to 3.0 eV higher has a mean Kane energy of 1 eV.", "Some polarisation reaches 1 per μm at 2.51 eV, and at 2.67 eV all of them do, a spread of 0.16 eV. By axis, it is first reached at 2.57 eV across c and 2.52 eV along c.", "Up to 10 eV, the mean ε₂, smoothed by 0.1 eV, has peaks of 5.2 at 3.7 eV and 7.9 at 6.3 eV.", "The mean index rises by 0.3613 from 656 to 486 nm, for an Abbe number of 4.2, which doesn't count, since the crystal absorbs at or near those wavelengths.", "Sunlight (AM1.5G) offers 6.5 mA/cm² above the band gap of 2.48 eV, of which a film 500 nm thick on a mirror, with no reflection at its front, absorbs 5.8. With only the radiative loss of a perfect absorber with that gap, a film's efficiency would be 11.7%.", "The order of its spins splits polarisations that the given structure makes alike, so the spread of the onsets is unsure, and the birefringence may owe something to that order.", "The remaining notes are on the crystal's structure and ground state.", "The crystal's relaxation began in space group Fm-3m with 10 atoms in the primitive cell, and didn't keep that symmetry."]}, "run_times": {"this_property": ["HSE06 single point with band energies (20 atoms, 24 k-points, bands at 3 k-points, spin-polarised): 58 s on 32 vCPUs (Intel Xeon).", "r²SCAN+U single point with independent-particle optics, 2 runs (20 atoms, 256 k-points, spin-polarised): 2.4 min (1 k-point for the optics, 66 empty bands) and 36 min (101 empty bands, k·p interpolation between the k-points) on 16 vCPUs (Intel Xeon).", "Together these used 11 vCPU-hours."]}}